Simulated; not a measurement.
{"formula": "Mg4B2S6O25", "space_group": "P-3", "property": "electric field gradients and quadrupole couplings", "method": {"name": "r²SCAN", "program": "dft", "known_error": "In our tests on 74 crystals, 83 quadrupole couplings of various elements lay typically 10% from the measured ones, and within 25% four times in five, though small ones can be far off."}, "notes": ["The gradients are for atoms at rest. Vzz is the tensor's principal value of largest size. A coupling is the size of eQVzz/h, for the isotope's tabulated quadrupole moment Q (Stone, IAEA, INDC(NDS)-0833, 2021). A site's number counts its element's sites in the structure's order.", "The remaining notes are on the crystal's structure and ground state.", "The gap in r²SCAN is typically 20 to 30% too narrow, by our tests."], "structure": {"cell": {"a": 8.022, "c": 7.511}, "sites": [["Mg", "2d", "1/3", "2/3", 0.0464], ["Mg", "2d", "1/3", "2/3", 0.4469], ["B", "2c", 0, 0, 0.1798], ["S", "6g", 0.0405, 0.3529, 0.7481], ["O", "1a", 0, 0, 0], ["O", "6g", 0.0553, 0.864, 0.2622], ["O", "6g", 0.1224, 0.6089, 0.2468], ["O", "6g", 0.1561, 0.4235, 0.9092], ["O", "6g", 0.1523, 0.4325, 0.5869]], "relaxed_in": "r²SCAN", "starting_structure": "a calculated one from the Open Quantum Materials Database"}, "values": {"sites": {"Mg1": {"Vzz_1e21_V_per_m2": -0.144, "asymmetry": 0.0, "isotope": "25Mg", "quadrupole_coupling_size_MHz": 0.693, "highest_NQR_line_MHz": 0.208}, "Mg2": {"Vzz_1e21_V_per_m2": -0.27, "asymmetry": 0.0, "isotope": "25Mg", "quadrupole_coupling_size_MHz": 1.28, "highest_NQR_line_MHz": 0.385}, "B": {"Vzz_1e21_V_per_m2": -0.89, "asymmetry": 0.0, "Vzz_axis": "along c (towards a neighbouring O)", "isotope": "11B", "quadrupole_coupling_size_MHz": 0.878, "highest_NQR_line_MHz": 0.439}, "S": {"Vzz_1e21_V_per_m2": 2.46, "asymmetry": 0.53, "isotope": "33S", "quadrupole_coupling_size_MHz": 4.13, "highest_NQR_line_MHz": 2.16}, "O1": {"Vzz_1e21_V_per_m2": 13.6, "asymmetry": 0.0, "isotope": "17O", "quadrupole_coupling_size_MHz": 8.41, "highest_NQR_line_MHz": 2.52}, "O2": {"Vzz_1e21_V_per_m2": 16.3, "asymmetry": 0.42, "isotope": "17O", "quadrupole_coupling_size_MHz": 10.1, "highest_NQR_line_MHz": 2.93}, "O3": {"Vzz_1e21_V_per_m2": 14.1, "asymmetry": 0.18, "isotope": "17O", "quadrupole_coupling_size_MHz": 8.74, "highest_NQR_line_MHz": 2.61}, "O4": {"Vzz_1e21_V_per_m2": 13.8, "asymmetry": 0.12, "isotope": "17O", "quadrupole_coupling_size_MHz": 8.53, "highest_NQR_line_MHz": 2.55}, "O5": {"Vzz_1e21_V_per_m2": 13.8, "asymmetry": 0.05, "isotope": "17O", "quadrupole_coupling_size_MHz": 8.55, "highest_NQR_line_MHz": 2.56}}}, "ground_state": {"method": "r²SCAN", "program": "dft", "energy_above_hull_meV_per_atom": 0, "magnetic_order": "none"}, "notes_on_the_results": {"notes": ["By Löwdin's projections, B's p orbital along the axis of Vzz holds 0.59 electrons, and the two across it 0.56 each on average. These counts move charge from anions to cations, so they compare only between sites with like neighbours, and to about 0.03 electron. In our tests an imbalance of under 0.2 electron followed the gradient poorly."]}, "run_times": {"this_property": ["r²SCAN single point with electric field gradients (37 atoms, 5×5×5 k-mesh): 15 s on 16 vCPUs (AMD EPYC).", "r²SCAN single point (37 atoms, 5×5×5 k-mesh): 15 s on 16 vCPUs (AMD EPYC).", "Together these used 8.0 vCPU-minutes."]}}